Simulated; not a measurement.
{"material": "amorphous SiO₂/largely crystalline HfO₂ with an oxide layer of 50% C and 50% Ca", "family": "dipole layers between amorphous silica and largely crystalline hafnia", "design": {"dopant": "C", "codopant": "Ca", "share": 50}, "added_cations_1e14_per_cm2": {"C": 3.63, "Ca": 3.63}, "method": "Learned potentials made this structure. NEP89 quenched the two films, and PET-MAD relaxed them, and then, with every mass set to 25 u, melted the middle of the stack at 5000 K, held it at 3200 K for 4.5 ps, cooled it to 1400 K in 9 ps and then to 100 K, and relaxed it. r²SCAN at 500 eV (PAW, Γ point, dipole correction) then relaxed it for up to 12 steps, towards 0.12 eV/Å. Atoms tagged 0 stayed where the potentials put them, and those tagged 2 moved as one body. The undoped stacks' and crystalline oxides' values were calculated beforehand in the DFT code, with the same PAW files. A threshold shift is the vacuum step of a blank, which is the same stack with a layer of HfO₂, less this stack's. In trials with C alone, no chain of bonds joined the silica to the hafnia in 12 of 16 cells. The shift of such a cell is that of two separate faces with the oxide between them, and not of a bonded gate stack. About half of the carbon was free CO₂.", "check_against_measurements": "This method missed its check: for six elements, differences between mean shifts were 0.32 V off, where 0.25 was allowed and predicting no change gives 0.44. That supports a large change's direction, and not its size. The other quantities are unchecked. No measured shift was compared for C. No measured shift was compared for Ca.", "limits": "There is no silicon channel, gate metal or fixed charge, and the layer was put at the interface by hand. The potentials have no explicit long-range electrostatics. PET-MAD's energies favour large dipoles more than r²SCAN's do, so it probably exaggerates differences between layers. The slab's free faces can set its gap. The melt's height is fixed by an assumed volume for each oxide, which the added thickness mostly repeats.", "note": "This is one small glass. Its step scatters from glass to glass by 0.6 to 1.2 V, depending on the layer, so only the mean of many is a prediction. A state's shares are as the DFT code divides it among the atoms, and another division would give other shares.", "zero_of_the_shifts": "The blank only adds HfO₂ to HfO₂, which should shift nothing, yet its vacuum step lies 0.26 ± 0.05 V from that of the stack with no layer, for an unknown cause. So the zero of these shifts is unsure by about that much, and those from the blank were mostly more negative than the measured ones.", "threshold_shift_of_all_cells_V": {"mean": -0.777, "standard_error": 0.092, "cells": 124, "mean_from_the_stack_with_no_layer": -0.517}, "r2SCAN": {"vacuum_step_hafnia_less_silica_eV": -1.06, "slab_gap_eV": 3.842, "highest_filled_state_shares": {"Si": 0.0, "O": 0.92, "Hf": 0.06, "Ca": 0.02, "C": 0.0}, "lowest_empty_state_shares": {"Si": 0.01, "O": 0.48, "Hf": 0.39, "Ca": 0.11, "C": 0.02}, "threshold_shift_V": -0.181, "largest_force_left_eV_per_angstrom": 0.677, "dopants": {"C": {"effective_coordination_number": 2.63, "oxygen_bond_angstrom": 1.253, "share_of_its_oxygens_on_Si": 0.18, "share_of_its_oxygens_on_Hf": 0.36}, "Ca": {"effective_coordination_number": 4.64, "oxygen_bond_angstrom": 2.325, "share_of_its_oxygens_on_Si": 0.44, "share_of_its_oxygens_on_Hf": 0.33}}, "Si_O_Si_bridges": 45, "oxygens_on_one_Si": 6, "O_O_bonds": 0}, "structure_from_the_learned_potentials": {"cell_angstrom": [10.5, 10.5, 29.0], "elements": "Si Si O O O O Si Si O Si Si Si O O Si O O O O O Si Si Si O Si Si O O Si Si O Si O O O O O Si Si O O O O O O O O O O O Si O Si O O O Si O O O Si O O O O O O O O Si Si O O O O O Hf Hf Hf O O O Hf O O O O O Hf O Hf O Hf O O O O Hf O O Hf O Hf Hf Hf O O Hf Hf O Hf O O O O O Hf O O O O O Hf Hf Hf O Hf O Hf O O O O O O Hf O O O O O Hf O Hf O Ca C O C O Ca O O O Ca Ca O O O C C O O O", "tags": "11101110100010000010101010011111000100001110011001001010010111100110010111211111121212222121212112221222111211222212111221212112221111222222112111111111111111111111", "positions_angstrom": [[0.116, 0.15, 10.642], [8.067, 1.087, 8.971], [1.851, 5.675, 9.318], [2.651, 1.291, 7.008], [3.165, 9.381, 13.537], [7.596, 10.03, 12.122], [3.729, 8.73, 12.17], [8.625, 1.405, 5.899], [7.444, 7.275, 12.317], [2.862, 2.906, 6.939], [1.826, 6.92, 8.292], [10.411, 3.842, 5.849], [3.261, 7.195, 11.965], [6.499, 3.457, 7.172], [7.624, 4.631, 7.216], [4.256, 3.054, 6.017], [7.015, 5.874, 6.392], [8.949, 10.359, 5.476], [5.352, 8.814, 12.02], [7.37, 8.236, 5.35], [7.706, 0.68, 13.289], [3.783, 0.12, 7.046], [2.737, 4.389, 9.733], [3.461, 9.398, 6.015], [6.909, 8.648, 11.609], [7.291, 8.768, 8.557], [8.755, 1.414, 7.542], [7.469, 5.337, 13.993], [9.836, 2.652, 12.039], [7.932, 3.922, 10.082], [8.787, 4.278, 18.301], [3.804, 5.68, 12.023], [2.096, 7.242, 5.145], [6.136, 8.044, 7.667], [7.091, 1.838, 5.413], [2.72, 4.842, 12.874], [9.135, 4.276, 6.762], [0.604, 6.722, 5.633], [6.324, 7.329, 6.203], [3.176, 3.6, 8.397], [0.265, 1.36, 11.748], [0.142, 9.324, 11.498], [7.368, 2.433, 9.633], [7.843, 4.937, 8.78], [9.776, 2.42, 5.267], [7.255, 8.229, 10.074], [1.683, 8.304, 9.091], [1.421, 3.504, 6.432], [3.222, 7.095, 7.468], [9.372, 3.521, 10.739], [3.409, 7.758, 5.99], [8.639, 8.682, 7.598], [6.843, 5.797, 12.482], [4.869, 7.239, 5.481], [3.15, 9.594, 10.951], [10.0, 7.893, 5.368], [8.78, 8.806, 5.949], [1.332, 0.29, 9.549], [7.026, 10.352, 8.804], [7.205, 4.713, 11.341], [1.972, 3.426, 12.472], [5.257, 5.704, 12.741], [1.995, 3.433, 10.809], [5.224, 0.85, 6.821], [3.758, 9.966, 8.507], [0.366, 3.579, 12.896], [4.016, 5.019, 10.55], [0.204, 5.249, 5.012], [0.657, 6.54, 7.25], [2.489, 9.658, 9.493], [5.748, 2.313, 6.3], [9.231, 0.528, 9.91], [3.461, 7.807, 18.115], [6.228, 2.436, 20.308], [7.968, 2.453, 23.982], [8.785, 10.463, 14.335], [7.607, 5.912, 18.597], [5.068, 4.18, 19.909], [4.911, 7.717, 19.795], [6.234, 0.664, 18.324], [4.633, 4.198, 15.567], [2.718, 5.958, 23.976], [10.047, 7.706, 19.852], [10.409, 2.456, 23.925], [3.759, 2.656, 19.656], [7.97, 5.952, 23.978], [2.711, 9.457, 23.98], [10.363, 7.709, 21.969], [9.114, 7.705, 23.555], [6.135, 7.596, 18.188], [6.527, 9.453, 22.455], [0.961, 0.637, 18.318], [9.115, 0.702, 23.557], [1.039, 5.99, 20.301], [7.64, 4.2, 22.166], [6.303, 5.999, 20.296], [1.012, 9.452, 20.327], [3.861, 0.704, 23.555], [5.114, 0.703, 21.971], [7.643, 0.701, 22.169], [2.165, 2.289, 18.503], [5.114, 7.702, 21.968], [3.862, 7.706, 23.552], [3.864, 4.205, 23.557], [10.077, 0.713, 19.852], [6.262, 9.384, 20.204], [3.1, 3.032, 16.697], [1.278, 5.958, 22.449], [7.61, 9.498, 18.491], [3.783, 5.825, 19.723], [6.528, 5.952, 22.454], [7.642, 7.704, 22.167], [5.114, 4.203, 21.972], [10.365, 0.704, 21.97], [3.432, 0.587, 18.264], [10.41, 5.957, 23.922], [2.144, 6.068, 18.585], [7.719, 2.415, 16.494], [1.065, 2.399, 20.27], [2.392, 7.708, 22.161], [2.393, 0.707, 22.164], [3.217, 5.28, 16.862], [6.527, 2.45, 22.455], [7.604, 2.433, 18.357], [1.275, 9.458, 22.45], [9.045, 2.474, 20.021], [4.91, 0.711, 19.764], [10.406, 9.458, 23.925], [1.278, 2.456, 22.452], [2.716, 2.457, 23.981], [6.455, 7.168, 14.877], [8.969, 9.438, 20.08], [9.008, 5.944, 20.13], [8.66, 7.666, 18.304], [5.152, 9.453, 23.923], [9.115, 4.202, 23.553], [5.158, 2.453, 23.929], [5.16, 5.957, 23.928], [7.963, 9.453, 23.988], [2.392, 4.206, 22.166], [0.969, 7.73, 18.355], [10.145, 4.184, 19.826], [10.364, 4.202, 21.967], [2.26, 9.452, 18.739], [10.092, 6.435, 11.11], [0.693, 9.597, 13.568], [7.103, 6.13, 15.088], [8.503, 2.068, 12.828], [10.394, 6.857, 12.135], [3.735, 9.41, 20.119], [4.873, 6.88, 16.491], [10.094, 9.415, 15.726], [1.213, 4.208, 18.4], [2.706, 2.213, 13.17], [6.731, 3.264, 14.94], [4.105, 0.886, 13.982], [6.306, 1.19, 13.859], [6.188, 4.272, 18.303], [7.91, 9.638, 16.268], [3.656, 4.135, 16.356], [8.923, 9.8, 15.547], [8.744, 0.66, 18.333], [0.186, 7.206, 13.215], [7.377, 5.622, 16.204]]}, "structure_after_r2SCAN": {"cell_angstrom": [10.5, 10.5, 29.0], "elements": "Si Si O O O O Si Si O Si Si Si O O Si O O O O O Si Si Si O Si Si O O Si Si O Si O O O O O Si Si O O O O O O O O O O O Si O Si O O O Si O O O Si O O O O O O O O Si Si O O O O O Hf Hf Hf O O O Hf O O O O O Hf O Hf O Hf O O O O Hf O O Hf O Hf Hf Hf O O Hf Hf O Hf O O O O O Hf O O O O O Hf Hf Hf O Hf O Hf O O O O O O Hf O O O O O Hf O Hf O Ca C O C O Ca O O O Ca Ca O O O C C O O O", "tags": "11101110100010000010101010011111000100001110011001001010010111100110010111211111121212222121212112221222111211222212111221212112221111222222112111111111111111111111", "positions_angstrom": [[0.195, 0.151, 10.584], [8.107, 1.044, 8.967], [1.901, 5.68, 9.326], [2.651, 1.291, 7.008], [3.524, 9.537, 13.519], [7.772, 9.869, 12.03], [3.907, 8.695, 12.21], [8.625, 1.405, 5.899], [7.566, 7.11, 12.229], [2.862, 2.906, 6.939], [1.826, 6.92, 8.292], [10.411, 3.842, 5.849], [3.394, 7.142, 12.256], [6.499, 3.457, 7.172], [7.624, 4.631, 7.216], [4.256, 3.054, 6.017], [7.015, 5.874, 6.392], [8.949, 10.359, 5.476], [5.502, 8.654, 11.907], [7.37, 8.236, 5.35], [7.969, 0.468, 13.217], [3.783, 0.12, 7.046], [2.802, 4.41, 9.76], [3.461, 9.398, 6.015], [7.06, 8.501, 11.552], [7.291, 8.768, 8.557], [8.755, 1.414, 7.542], [7.845, 5.012, 13.686], [9.9, 2.677, 11.989], [7.938, 3.886, 10.04], [9.606, 3.679, 17.92], [3.916, 5.618, 12.152], [2.096, 7.242, 5.145], [6.136, 8.044, 7.667], [7.091, 1.838, 5.413], [2.904, 4.658, 12.973], [9.135, 4.276, 6.762], [0.604, 6.722, 5.633], [6.324, 7.329, 6.203], [3.176, 3.6, 8.397], [0.341, 1.433, 11.602], [0.328, 9.404, 11.525], [7.427, 2.384, 9.624], [7.843, 4.937, 8.78], [9.776, 2.42, 5.267], [7.382, 8.134, 10.012], [1.648, 8.314, 9.052], [1.421, 3.504, 6.432], [3.222, 7.095, 7.468], [9.384, 3.589, 10.741], [3.409, 7.758, 5.99], [8.639, 8.682, 7.598], [6.944, 5.649, 12.416], [4.869, 7.239, 5.481], [3.216, 9.395, 10.938], [10.0, 7.893, 5.368], [8.78, 8.806, 5.949], [1.444, 0.304, 9.541], [7.026, 10.352, 8.804], [7.066, 4.584, 11.227], [2.049, 3.32, 12.497], [5.389, 5.649, 12.886], [2.11, 3.421, 10.841], [5.224, 0.85, 6.821], [3.758, 9.966, 8.507], [0.44, 3.553, 12.886], [4.057, 5.07, 10.618], [0.204, 5.249, 5.012], [0.657, 6.54, 7.25], [2.526, 9.605, 9.507], [5.748, 2.313, 6.3], [9.294, 0.449, 9.849], [4.243, 7.213, 17.745], [7.062, 1.842, 19.906], [8.811, 1.838, 23.582], [9.209, 10.31, 14.084], [8.42, 5.322, 18.184], [5.913, 3.578, 19.494], [5.725, 7.108, 19.407], [7.04, 0.072, 17.942], [5.237, 3.519, 14.979], [3.561, 5.343, 23.575], [10.862, 7.105, 19.455], [11.252, 1.841, 23.524], [4.596, 2.066, 19.23], [8.813, 5.337, 23.577], [3.554, 8.842, 23.579], [11.206, 7.094, 21.568], [9.957, 7.09, 23.154], [6.9, 6.964, 17.778], [7.37, 8.838, 22.054], [1.782, 0.044, 17.932], [9.958, 0.087, 23.156], [1.868, 5.382, 19.909], [8.483, 3.585, 21.765], [7.133, 5.373, 19.885], [1.834, 8.845, 19.932], [4.704, 0.09, 23.154], [5.956, 0.088, 21.57], [8.486, 0.086, 21.768], [2.977, 1.692, 18.127], [5.957, 7.088, 21.568], [4.704, 7.091, 23.151], [4.707, 3.59, 23.156], [10.908, 0.1, 19.47], [7.081, 8.766, 19.803], [3.808, 2.433, 16.257], [2.121, 5.343, 22.048], [8.416, 8.897, 18.112], [4.605, 5.212, 19.324], [7.371, 5.337, 22.053], [8.484, 7.09, 21.766], [5.956, 3.589, 21.571], [11.208, 0.09, 21.569], [4.251, -0.008, 17.862], [11.253, 5.342, 23.522], [2.958, 5.455, 18.211], [8.606, 1.799, 16.128], [1.91, 1.792, 19.882], [3.234, 7.094, 21.76], [3.236, 0.093, 21.763], [4.104, 4.671, 16.493], [7.37, 1.836, 22.054], [8.45, 1.827, 17.984], [2.118, 8.843, 22.049], [9.89, 1.877, 19.641], [5.727, 0.118, 19.367], [11.248, 8.843, 23.524], [2.121, 1.842, 22.051], [3.559, 1.842, 23.58], [7.389, 6.874, 14.898], [9.793, 8.83, 19.698], [9.831, 5.347, 19.725], [9.459, 7.078, 17.908], [5.995, 8.838, 23.522], [9.958, 3.587, 23.152], [6.001, 1.838, 23.528], [6.003, 5.342, 23.528], [8.806, 8.839, 23.587], [3.235, 3.592, 21.765], [1.775, 7.114, 17.959], [10.966, 3.594, 19.433], [11.207, 3.588, 21.566], [3.073, 8.861, 18.352], [10.512, 6.428, 11.544], [1.201, 10.229, 13.384], [7.878, 5.731, 14.882], [8.613, 1.974, 12.763], [10.823, 7.005, 12.499], [4.556, 8.815, 19.717], [5.495, 6.575, 16.054], [10.745, 9.626, 15.484], [2.03, 3.61, 18.007], [2.621, 1.997, 13.18], [7.483, 2.916, 14.831], [4.395, 1.084, 14.153], [6.614, 0.898, 13.918], [6.997, 3.646, 17.85], [8.563, 9.174, 15.942], [4.382, 3.539, 15.903], [9.516, 9.676, 15.272], [9.558, 0.056, 17.984], [0.632, 7.512, 13.506], [8.322, 5.053, 15.856]]}, "run_times": ["melt and quench of 2 cells with the learned potential PET-MAD, 64 runs (164 atoms): 2,156 to 4,932 s each on 4 vCPUs (AMD EPYC, Intel Xeon).", "r²SCAN relaxation, 125 runs (164 atoms): 141 to 1,114 s each on 16 vCPUs (AMD EPYC, Intel Xeon).", "HSE06 single point, 4 runs (164 atoms): 451 to 696 s each on 16 vCPUs (AMD EPYC)."]}